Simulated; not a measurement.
{"material": "amorphous SiO₂/largely crystalline HfO₂ with an oxide layer of 75% W and 25% Pb", "family": "dipole layers between amorphous silica and largely crystalline hafnia", "design": {"dopant": "Pb", "codopant": "W", "share": 75}, "added_cations_1e14_per_cm2": {"Pb": 1.81, "W": 5.44}, "method": "Learned potentials made this structure. NEP89 quenched the two films, and PET-MAD relaxed them, and then, with every mass set to 25 u, melted the middle of the stack at 5000 K, held it at 3200 K for 4.5 ps, cooled it to 1400 K in 9 ps and then to 100 K, and relaxed it. r²SCAN at 500 eV (PAW, Γ point, dipole correction) then relaxed it for up to 12 steps, towards 0.12 eV/Å. Atoms tagged 0 stayed where the potentials put them, and those tagged 2 moved as one body. The undoped stacks' and crystalline oxides' values were calculated beforehand in the DFT code, with the same PAW files. A threshold shift is the vacuum step of a blank, which is the same stack with a layer of HfO₂, less this stack's.", "check_against_measurements": "This method missed its check: for six elements, differences between mean shifts were 0.32 V off, where 0.25 was allowed and predicting no change gives 0.44. That supports a large change's direction, and not its size. The other quantities are unchecked. No measured shift was compared for Pb. No measured shift was compared for W.", "limits": "There is no silicon channel, gate metal or fixed charge, and the layer was put at the interface by hand. The potentials have no explicit long-range electrostatics. PET-MAD's energies favour large dipoles more than r²SCAN's do, so it probably exaggerates differences between layers. The slab's free faces can set its gap. The melt's height is fixed by an assumed volume for each oxide, which the added thickness mostly repeats.", "note": "This is one small glass. Its step scatters from glass to glass by 0.6 to 1.2 V, depending on the layer, so only the mean of many is a prediction. A state's shares are as the DFT code divides it among the atoms, and another division would give other shares.", "zero_of_the_shifts": "The blank only adds HfO₂ to HfO₂, which should shift nothing, yet its vacuum step lies 0.26 ± 0.05 V from that of the stack with no layer, for an unknown cause. So the zero of these shifts is unsure by about that much, and those from the blank were mostly more negative than the measured ones.", "threshold_shift_of_all_cells_V": {"mean": -0.523, "standard_error": 0.065, "cells": 128, "mean_from_the_stack_with_no_layer": -0.258}, "r2SCAN": {"vacuum_step_hafnia_less_silica_eV": -0.245, "slab_gap_eV": 2.721, "highest_filled_state_shares": {"O": 0.81, "Si": 0.0, "Hf": 0.05, "W": 0.01, "Pb": 0.14}, "lowest_empty_state_shares": {"O": 0.39, "Si": 0.01, "Hf": 0.03, "W": 0.49, "Pb": 0.08}, "threshold_shift_V": -1.609, "largest_force_left_eV_per_angstrom": 0.33, "dopants": {"Pb": {"effective_coordination_number": 3.33, "oxygen_bond_angstrom": 2.346, "share_of_its_oxygens_on_Si": 0.14, "share_of_its_oxygens_on_Hf": 0.57}, "W": {"effective_coordination_number": 4.24, "oxygen_bond_angstrom": 1.821, "share_of_its_oxygens_on_Si": 0.21, "share_of_its_oxygens_on_Hf": 0.42}}, "Si_O_Si_bridges": 44, "oxygens_on_one_Si": 8, "O_O_bonds": 0}, "structure_from_the_learned_potentials": {"cell_angstrom": [10.5, 10.5, 30.0], "elements": "O O O O O O O O O O Si O O Si O Si O Si Si Si O O Si O Si Si O O O O O O O O O Si Si Si Si O O O O Si Si Si Si O O O O O O Si O Si Si Si O Si Si O O O Si O O O O O O O Hf O O Hf O O O Hf Hf O Hf O Hf Hf Hf Hf O Hf O O Hf O O O Hf Hf Hf O O O O O O O O O O O O Hf Hf O Hf Hf O O O Hf O O Hf O O O O O Hf O O O O O O Hf O O Hf O O O O Hf O O O O W O Pb W O W W O O O O W O O Pb O O O O O O O O W", "tags": "0000001010011001100101110011100000010111111100110101001010111010101111111112112222111122112121221122222111122212112212111111212121221221221122221111111111111111111111111111", "positions_angstrom": [[5.554, 1.892, 5.992], [6.562, 4.452, 5.484], [10.26, 9.547, 7.43], [0.335, 1.472, 8.548], [4.855, 10.169, 7.357], [3.696, 0.195, 5.016], [9.168, 4.812, 11.514], [0.95, 10.071, 5.103], [10.114, 9.017, 14.351], [6.982, 8.707, 7.458], [5.445, 3.518, 6.286], [10.047, 3.812, 19.518], [4.706, 1.111, 10.953], [2.313, 3.588, 5.92], [0.058, 5.784, 7.695], [3.489, 7.338, 9.411], [5.364, 5.249, 12.614], [0.138, 5.9, 6.081], [1.889, 1.726, 8.152], [5.928, 3.961, 13.526], [4.656, 7.613, 8.262], [4.096, 6.573, 10.727], [6.095, 9.239, 13.671], [0.353, 4.153, 9.678], [2.177, 0.62, 5.476], [10.296, 10.442, 8.758], [8.138, 3.792, 9.282], [2.624, 1.126, 9.507], [9.357, 2.172, 10.985], [8.821, 9.131, 5.399], [3.919, 3.954, 5.829], [5.776, 3.847, 7.876], [0.394, 7.495, 5.731], [2.238, 0.575, 7.085], [6.264, 9.827, 5.216], [5.787, 10.409, 11.036], [7.304, 8.705, 5.844], [4.538, 2.594, 11.55], [2.253, 10.203, 10.32], [9.592, 7.36, 12.474], [8.855, 0.06, 9.482], [6.324, 5.515, 9.967], [2.318, 6.289, 8.897], [0.796, 5.678, 9.118], [7.601, 5.665, 5.926], [6.919, 4.729, 8.68], [8.751, 0.644, 10.998], [5.393, 9.352, 12.212], [7.612, 5.646, 7.549], [3.085, 8.846, 9.856], [9.173, 5.46, 5.48], [9.438, 10.087, 12.058], [2.057, 3.175, 7.468], [10.387, 9.056, 5.887], [0.768, 9.764, 9.837], [5.102, 0.3, 5.872], [5.069, 5.307, 10.985], [5.566, 8.991, 8.222], [2.298, 10.341, 11.914], [9.163, 8.827, 13.052], [9.378, 3.676, 10.33], [7.103, 7.134, 5.39], [5.954, 2.84, 12.339], [1.957, 2.213, 5.054], [10.202, 6.052, 11.747], [1.336, 4.87, 5.57], [5.872, 9.549, 9.692], [7.193, 4.5, 14.414], [4.409, 3.87, 10.535], [0.204, 6.621, 10.307], [3.186, 2.818, 12.468], [7.194, 0.604, 11.383], [4.926, 3.257, 19.513], [3.242, 2.107, 19.294], [8.283, 7.017, 21.248], [1.341, 7.234, 23.452], [6.723, 4.328, 19.351], [5.104, 3.139, 14.672], [8.341, 5.868, 24.927], [10.091, 4.568, 24.556], [4.843, 1.984, 23.454], [4.843, 5.865, 24.924], [10.204, 5.367, 20.854], [8.378, 1.519, 21.296], [5.535, 1.517, 15.794], [8.335, 7.936, 19.373], [6.589, 9.817, 24.554], [6.594, 4.572, 24.554], [6.825, 0.334, 17.138], [6.408, 0.471, 20.869], [6.59, 8.345, 23.162], [7.537, 2.232, 15.616], [1.34, 1.983, 23.456], [1.261, 6.972, 21.384], [1.34, 8.674, 24.977], [8.339, 0.615, 24.931], [4.948, 8.28, 19.58], [10.214, 0.541, 20.831], [10.089, 9.819, 24.554], [3.092, 3.094, 23.17], [10.091, 3.095, 23.168], [8.338, 8.674, 24.974], [4.844, 3.425, 24.981], [3.038, 7.409, 19.52], [1.277, 1.741, 21.302], [9.172, 1.127, 18.871], [8.341, 4.428, 21.267], [4.838, 0.615, 24.926], [10.091, 8.344, 23.164], [3.091, 8.346, 23.164], [1.502, 9.852, 20.767], [8.34, 7.233, 23.449], [3.222, 5.695, 20.758], [8.888, 8.461, 17.326], [4.84, 7.233, 23.45], [3.092, 4.568, 24.556], [1.674, 9.657, 15.667], [1.342, 5.864, 24.925], [3.71, 4.803, 18.972], [6.635, 5.64, 20.885], [5.323, 8.02, 14.465], [4.815, 1.812, 21.332], [1.13, 8.16, 19.778], [10.128, 6.751, 19.324], [8.342, 3.426, 24.981], [6.906, 9.392, 19.739], [10.088, 5.816, 22.969], [0.956, 9.016, 17.832], [8.341, 1.982, 23.456], [4.66, 9.836, 20.85], [1.34, 3.422, 24.984], [3.084, 0.567, 22.97], [6.535, 6.944, 19.266], [3.091, 5.818, 22.97], [10.087, 0.566, 22.971], [3.065, 0.717, 20.731], [4.841, 8.673, 24.978], [6.588, 0.567, 22.97], [8.242, 3.056, 19.734], [4.94, 7.072, 21.273], [1.338, 0.614, 24.928], [6.593, 5.817, 22.967], [6.594, 3.096, 23.167], [3.09, 9.82, 24.555], [8.331, 3.102, 17.568], [2.324, 4.227, 14.823], [0.513, 2.702, 13.509], [9.696, 9.223, 20.18], [8.375, 1.201, 17.17], [7.906, 5.433, 16.92], [2.122, 8.819, 13.453], [7.01, 4.116, 16.314], [3.251, 9.953, 18.732], [4.77, 7.136, 16.0], [1.781, 3.808, 13.264], [7.624, 8.764, 13.51], [9.563, 0.312, 16.233], [5.866, 0.098, 14.455], [5.458, 5.504, 16.134], [2.354, 10.491, 17.238], [5.657, 3.147, 17.256], [0.258, 7.049, 16.009], [1.655, 3.713, 18.403], [3.728, 0.793, 16.359], [5.013, 8.171, 17.427], [6.504, 1.795, 19.431], [1.271, 1.258, 17.656], [4.888, 4.485, 21.169], [3.083, 6.985, 15.788], [1.01, 5.411, 12.544], [1.584, 4.582, 20.675], [10.353, 8.671, 16.278]]}, "structure_after_r2SCAN": {"cell_angstrom": [10.5, 10.5, 30.0], "elements": "O O O O O O O O O O Si O O Si O Si O Si Si Si O O Si O Si Si O O O O O O O O O Si Si Si Si O O O O Si Si Si Si O O O O O O Si O Si Si Si O Si Si O O O Si O O O O O O O Hf O O Hf O O O Hf Hf O Hf O Hf Hf Hf Hf O Hf O O Hf O O O Hf Hf Hf O O O O O O O O O O O O Hf Hf O Hf Hf O O O Hf O O Hf O O O O O Hf O O O O O O Hf O O Hf O O O O Hf O O O O W O Pb W O W W O O O O W O O Pb O O O O O O O O W", "tags": "0000001010011001100101110011100000010111111100110101001010111010101111111112112222111122112121221122222111122212112212111111212121221221221122221111111111111111111111111111", "positions_angstrom": [[5.554, 1.892, 5.992], [6.562, 4.452, 5.484], [10.26, 9.547, 7.43], [0.335, 1.472, 8.548], [4.855, 10.169, 7.357], [3.696, 0.195, 5.016], [9.192, 4.928, 11.511], [0.95, 10.071, 5.103], [10.172, 9.32, 14.268], [6.982, 8.707, 7.458], [5.445, 3.518, 6.286], [10.773, 4.691, 19.198], [4.748, 1.326, 10.857], [2.313, 3.588, 5.92], [0.058, 5.784, 7.695], [3.459, 7.389, 9.372], [5.41, 5.476, 12.535], [0.138, 5.9, 6.081], [1.889, 1.726, 8.152], [6.077, 4.224, 13.4], [4.656, 7.613, 8.262], [4.081, 6.719, 10.718], [6.27, 9.626, 13.657], [0.364, 4.212, 9.689], [2.177, 0.62, 5.476], [10.296, 10.442, 8.758], [8.133, 3.832, 9.318], [2.629, 1.15, 9.492], [9.404, 2.256, 10.966], [8.821, 9.131, 5.399], [3.919, 3.954, 5.829], [5.776, 3.847, 7.876], [0.394, 7.495, 5.731], [2.238, 0.575, 7.085], [6.264, 9.827, 5.216], [5.787, 10.593, 10.968], [7.304, 8.705, 5.844], [4.586, 2.784, 11.519], [2.252, 10.233, 10.286], [9.682, 7.488, 12.482], [8.846, 0.126, 9.432], [6.316, 5.607, 9.898], [2.317, 6.31, 8.881], [0.793, 5.722, 9.119], [7.601, 5.665, 5.926], [6.919, 4.729, 8.68], [8.767, 0.752, 10.934], [5.413, 9.689, 12.272], [7.612, 5.646, 7.549], [3.049, 8.9, 9.742], [9.173, 5.46, 5.48], [9.449, 10.197, 11.964], [2.057, 3.175, 7.468], [10.387, 9.056, 5.887], [0.752, 9.789, 9.859], [5.102, 0.3, 5.872], [5.071, 5.465, 10.932], [5.566, 8.991, 8.222], [2.402, 10.382, 11.86], [9.237, 8.976, 13.002], [9.392, 3.766, 10.354], [7.103, 7.134, 5.39], [6.038, 3.076, 12.226], [1.957, 2.213, 5.054], [10.237, 6.167, 11.74], [1.336, 4.87, 5.57], [5.824, 9.605, 9.698], [7.431, 4.807, 14.095], [4.371, 4.046, 10.506], [0.194, 6.7, 10.268], [3.268, 2.962, 12.487], [7.205, 0.769, 11.274], [5.648, 4.054, 19.265], [3.974, 2.896, 19.014], [9.074, 7.79, 21.087], [2.096, 8.062, 23.252], [7.476, 5.11, 19.077], [5.314, 3.466, 14.598], [9.096, 6.697, 24.728], [10.846, 5.397, 24.357], [5.598, 2.813, 23.255], [5.598, 6.694, 24.724], [10.984, 6.203, 20.631], [9.117, 2.363, 21.088], [6.028, 1.956, 15.734], [9.148, 8.735, 19.278], [7.344, 10.646, 24.354], [7.349, 5.401, 24.355], [7.352, 0.928, 17.081], [7.123, 1.309, 20.673], [7.345, 9.173, 22.962], [8.005, 2.73, 15.412], [2.095, 2.811, 23.256], [2.042, 7.793, 21.168], [2.095, 9.502, 24.777], [9.094, 1.444, 24.732], [5.808, 9.014, 19.443], [10.95, 1.353, 20.708], [10.844, 10.648, 24.355], [3.847, 3.923, 22.971], [10.846, 3.923, 22.969], [9.093, 9.503, 24.774], [5.6, 4.254, 24.781], [3.838, 8.253, 19.375], [1.992, 2.604, 21.055], [9.834, 1.849, 18.648], [9.108, 5.213, 21.02], [5.593, 1.444, 24.727], [10.846, 9.173, 22.965], [3.846, 9.174, 22.965], [2.212, 10.648, 20.849], [9.096, 8.061, 23.25], [3.954, 6.52, 20.554], [9.386, 8.987, 17.17], [5.595, 8.062, 23.25], [3.847, 5.397, 24.357], [2.009, 10.205, 15.346], [2.097, 6.693, 24.725], [4.468, 5.642, 18.741], [7.41, 6.382, 20.686], [5.293, 8.581, 14.508], [5.526, 2.632, 21.117], [1.963, 9.094, 19.614], [10.942, 7.609, 19.16], [9.097, 4.254, 24.782], [7.691, 10.144, 19.718], [10.843, 6.645, 22.769], [1.404, 9.708, 17.588], [9.096, 2.811, 23.257], [5.344, 10.718, 20.407], [2.096, 4.251, 24.784], [3.839, 1.396, 22.77], [7.366, 7.699, 19.089], [3.846, 6.646, 22.771], [10.842, 1.395, 22.772], [3.743, 1.557, 20.508], [5.596, 9.502, 24.778], [7.343, 1.396, 22.771], [9.016, 3.861, 19.462], [5.728, 7.873, 21.104], [2.093, 1.443, 24.729], [7.348, 6.646, 22.767], [7.349, 3.924, 22.968], [3.845, 10.649, 24.355], [8.964, 3.725, 17.268], [2.315, 4.382, 14.83], [0.563, 2.837, 13.449], [10.487, 10.07, 19.974], [8.916, 1.815, 17.021], [8.73, 5.93, 16.227], [2.643, 8.971, 13.451], [7.62, 4.648, 16.016], [3.32, 10.789, 18.624], [5.203, 7.616, 16.106], [1.835, 3.942, 13.255], [7.68, 8.873, 13.434], [10.031, 0.879, 16.059], [6.361, 0.537, 14.366], [6.188, 6.142, 16.041], [2.676, 11.138, 16.948], [6.268, 3.78, 17.073], [0.857, 7.589, 15.876], [2.403, 4.568, 18.099], [4.267, 1.099, 16.195], [5.602, 8.824, 17.349], [7.256, 2.583, 19.214], [1.806, 2.106, 17.096], [5.641, 5.296, 20.933], [3.554, 7.19, 16.238], [1.069, 5.518, 12.486], [2.338, 5.388, 20.437], [10.789, 9.172, 16.069]]}, "run_times": ["melt and quench of 2 cells with the learned potential PET-MAD, 64 runs (172 atoms): 2,232 to 5,396 s each on 4 vCPUs (AMD EPYC, Intel Xeon).", "r²SCAN relaxation, 128 runs (172 atoms): 120 to 1,000 s each on 16 vCPUs (AMD EPYC, Intel Xeon).", "HSE06 single point, 4 runs (172 atoms): 479 to 562 s each on 16 vCPUs (AMD EPYC)."]}